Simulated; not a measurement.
{"formula": "Ta5Se2", "space_group": "I4/mmm", "property": "relaxed structure and formation energy", "method": {"name": "r²SCAN+rVV10", "program": "dft", "known_error": "On layered crystals in our tests, it missed measured formation enthalpies by 0.08 eV per atom and volumes by 1.9% on average. Its competing phases and elements may have used any of our builds. Put on one zero, their energies agreed within 0.13 meV per atom in nine of ten, but about one magnetic run in fifty ended in another state."}, "notes": ["A learned potential took the relaxation's first steps, and DFT finished it. No distortion of lower symmetry was looked for, except any that an order of spins or orbitals brings, so the crystal may be unstable against one.", "The values with spin–orbit coupling rest on a further run, with no atom moved. All the others leave it out.", "The hull is built from a list of measured and predicted phases of these elements, in the same method. Most of those were relaxed by a learned potential and then loosely by DFT, which in a few left the potential's cell as it was.", "In our tests the cohesive energies of 22 transition metals missed by 0.4 eV per atom on average, and a compound carries its elements' errors in proportion.", "The states at the Fermi level are averaged over about 0.1 eV.", "A label such as Ta1 counts that element's sites, in the structure's order.", "The formation energy is relative to bcc Ta and trigonal Se.", "Our list of phases has no other structure of this formula, so none was compared."], "structure": {"cell": {"a": 3.353, "c": 23.38}, "sites": [["Ta", "2a", 0, 0, 0], ["Ta", "4e", 0, 0, 0.1377], ["Ta", "4e", 0, 0, 0.4317], ["Se", "4e", 0, 0, 0.3098]], "relaxed_in": "r²SCAN+rVV10", "before_relaxation": {"source": "a calculated one, made by putting other elements into a structure from the Materials Project or the Crystallography Open Database and relaxing it with the learned potential PET-OMat", "space_group": "I4/mmm", "cell": {"a": 3.389, "c": 23.613}, "sites": [["Ta", "2a", 0, 0, 0], ["Ta", "4e", 0, 0, 0.1364], ["Ta", "4e", 0, 0, 0.4333], ["Se", "4e", 0, 0, 0.3124]]}}, "values": {"formation_energy_eV_per_atom": -0.465, "energy_above_hull_meV_per_atom": 0, "cohesive_energy_eV_per_atom": 7.19, "band_gap_eV": 0.0, "states_at_fermi_level_per_eV_per_atom": 0.59, "unenhanced_sommerfeld_coefficient_mJ_per_K2_per_mol_of_atoms": 1.4, "density_g_per_cm3": 13.42, "volume_Å3_per_atom": 18.78, "magnetic_order": "none", "formation_energy_with_spin_orbit_eV_per_atom": -0.468, "band_gap_with_spin_orbit_eV": 0.0, "states_at_fermi_level_with_spin_orbit_per_eV_per_atom": 0.62, "dimensions_of_bonding": 2, "is_polar": false, "nearest_neighbours_Å": {"Ta–Se": 2.67, "Ta–Ta": 2.86}, "neighbours": {"Ta1": "14 Ta (8 at 2.86, 2 at 3.22 and 4 at 3.35 Å)", "Ta2": "4 Se at 2.67 Å and 9 Ta (4 at 2.87, 1 at 3.22 and 4 at 3.35 Å)", "Ta3": "1 Se at 2.85 Å and 13 Ta at 2.86 to 3.35 Å", "Se": "5 Ta (4 at 2.67 and 1 at 2.85 Å)"}, "lowest_mixture_of_other_formulas": [{"formula": "Ta3Se", "space_group": "P4/nmm", "share_of_atoms": 0.571, "formation_energy_eV_per_atom": -0.413, "structure_is_from": "our own calculations"}, {"formula": "Ta2Se", "space_group": "P4/nmm", "share_of_atoms": 0.429, "formation_energy_eV_per_atom": -0.535, "structure_is_from": "the Materials Project"}], "energy_above_that_mixture_meV_per_atom": 0}, "notes_on_the_results": {"notes": ["Through its 4 Se, Ta2 shares edges with 4 Ta, and corners with 8 Ta (Ta–Se–Ta 63 to 125°). Through its 1 Se, Ta3 shares corners with 4 Ta (Ta–Se–Ta 63°).", "The strongest bonds, judged by their lengths, form layers, and the shortest contact between those is Se–Se at 3.67 Å.", "The relaxed crystal is itself among the listed phases, one built by analogy with a form of Ta₅Pd₂.", "No lower state came from starting with parallel spins."]}, "run_times": {"relaxation_and_ground_state": ["r²SCAN+rVV10 single point, 4 runs (7 atoms): from 6 s (256 k-points, light settings) to 9 s (256 k-points, spin-polarised, light settings) on 4 vCPUs (AMD EPYC), summing to 33 s.", "r²SCAN+rVV10 relaxation (7 atoms, 288 k-points, 8 steps): 26 s on 4 vCPUs (AMD EPYC).", "r²SCAN+rVV10 relaxation (7 atoms, 675 k-points, 6 steps): 12 s on 16 vCPUs (AMD EPYC).", "r²SCAN+rVV10 single point with band energies (7 atoms, 324 k-points, bands at 157 k-points): 7 s on 16 vCPUs (AMD EPYC).", "r²SCAN+rVV10 single point with density of states (7 atoms, 144 k-points, 1,152-point k-mesh for the density of states): 9 s on 4 vCPUs (AMD EPYC).", "r²SCAN+rVV10+SOC single point with density of states (7 atoms, 144 k-points, 1,152-point k-mesh for the density of states): 13 s on 16 vCPUs (AMD EPYC).", "Together these used 13 vCPU-minutes."]}}